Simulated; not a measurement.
{"series": "Ions by the loss of H from SiH₃₋ₙ(OMe)ₙ, in the gas", "what_changes": "the number of H ligands that OMe replaces, n", "about": "These values are gathered from the members' own records, and the series may have further members that aren't given here. A pair of members is compared in the methods that have both. The methods disagree on it if two put it in opposite orders, each by more than any stated margin, and it's otherwise too close to tell if one is within that margin. Signs are counted likewise. A percentage is null where the mean size is within the margin. Agreement between methods doesn't show that they're right.", "quantities": [{"quantity": "the threshold at 0 K of dissociative attachment, with the electron on what is lost, in eV", "methods_and_checks": ["A threshold is the least energy that an electron has to bring for the parts at rest, with no barrier or resonance calculated, and a negative one means that the step gives out energy. Single points in PySCF, in a triple-zeta basis with diffuse functions (quadruple zeta for CCSD(T)), on ωB97X-D3(BJ) structures, with a shared spin–orbit shift and, unless the value is vertical, zero-point energy. A member may never have been made. Each ion has the lowest form that any start reached. Other isomers weren't searched for, and may lie lower. Thresholds of attachment aren't checked against measurements."], "members": [{"member": "e⁻ + SiH3 → SiH2 + H⁻", "ωB97M-V": 2.05, "PBE0-D3(BJ)": 2.45, "r²SCAN-D4": 2.54, "B2GP-PLYP-D3(BJ)": 2.44, "CCSD(T)": 2.21}, {"member": "e⁻ + SiH2(OMe) → SiH(OMe) + H⁻", "ωB97M-V": 1.41, "PBE0-D3(BJ)": 1.8, "r²SCAN-D4": 1.87, "B2GP-PLYP-D3(BJ)": 1.8, "CCSD(T)": 1.56}, {"member": "e⁻ + SiH(OMe)2 → Si(OMe)2 + H⁻", "ωB97M-V": 0.79, "PBE0-D3(BJ)": 1.19, "r²SCAN-D4": 1.24, "B2GP-PLYP-D3(BJ)": 1.19, "CCSD(T)": 0.96}], "agreement": {"margin": 0.05, "all methods": {"on_each_member's_sign": {"agree": 3, "disagree": 0}, "on_each_pair's_order": {"agree": 3, "disagree": 0}}, "PBE0-D3(BJ) against ωB97M-V": {"on_each_member's_sign": {"agree": 3, "disagree": 0}, "on_each_pair's_order": {"agree": 3, "disagree": 0}, "mean_difference": 0.397, "mean_absolute_difference_as_percent_of_the_mean_size": 28.0, "mean_absolute_difference_in_changes_between_members_as_percent_of_their_mean_size": 0.8}, "r²SCAN-D4 against ωB97M-V": {"on_each_member's_sign": {"agree": 3, "disagree": 0}, "on_each_pair's_order": {"agree": 3, "disagree": 0}, "mean_difference": 0.467, "mean_absolute_difference_as_percent_of_the_mean_size": 32.9, "mean_absolute_difference_in_changes_between_members_as_percent_of_their_mean_size": 3.2}, "B2GP-PLYP-D3(BJ) against ωB97M-V": {"on_each_member's_sign": {"agree": 3, "disagree": 0}, "on_each_pair's_order": {"agree": 3, "disagree": 0}, "mean_difference": 0.393, "mean_absolute_difference_as_percent_of_the_mean_size": 27.8, "mean_absolute_difference_in_changes_between_members_as_percent_of_their_mean_size": 0.8}, "CCSD(T) against ωB97M-V": {"on_each_member's_sign": {"agree": 3, "disagree": 0}, "on_each_pair's_order": {"agree": 3, "disagree": 0}, "mean_difference": 0.16, "mean_absolute_difference_as_percent_of_the_mean_size": 11.3, "mean_absolute_difference_in_changes_between_members_as_percent_of_their_mean_size": 1.6}}}, {"quantity": "the threshold at 0 K of dissociative ionisation, in eV", "methods_and_checks": ["A threshold is the least energy that an electron has to bring for the parts at rest, with no barrier or resonance calculated, and a negative one means that the step gives out energy. Single points in PySCF, in a triple-zeta basis with diffuse functions (quadruple zeta for CCSD(T)), on ωB97X-D3(BJ) structures, with a shared spin–orbit shift and, unless the value is vertical, zero-point energy. A member may never have been made. Each ion has the lowest form that any start reached. Other isomers weren't searched for, and may lie lower. The check that follows covers only the members that are marked as within it. On 16 measured thresholds of dissociative ionisation (of halomethanes, three hydrides and three carbonyls), ωB97M-V is off by a mean of 0.25 eV (2.1%), which passes the limit of 3% that was set beforehand, as do its trends."], "members": [{"member": "e⁻ + SiH3 → SiH2⁺ + H + 2 e⁻", "ωB97M-V": 11.86, "PBE0-D3(BJ)": 11.96, "r²SCAN-D4": 12.09, "B2GP-PLYP-D3(BJ)": 11.85, "CCSD(T)": 12.03}, {"member": "e⁻ + SiH2(OMe) → SiH(OMe)⁺ + H + 2 e⁻", "ωB97M-V": 10.6, "PBE0-D3(BJ)": 10.68, "r²SCAN-D4": 10.72, "B2GP-PLYP-D3(BJ)": 10.59, "CCSD(T)": 10.75}, {"member": "e⁻ + SiH(OMe)2 → Si(OMe)2⁺ + H + 2 e⁻", "ωB97M-V": 10.15, "PBE0-D3(BJ)": 10.2, "r²SCAN-D4": 10.19, "B2GP-PLYP-D3(BJ)": 10.12, "CCSD(T)": 10.28}], "agreement": {"margin": 0.05, "all methods": {"on_each_member's_sign": {"agree": 3, "disagree": 0}, "on_each_pair's_order": {"agree": 3, "disagree": 0}}, "PBE0-D3(BJ) against ωB97M-V": {"on_each_member's_sign": {"agree": 3, "disagree": 0}, "on_each_pair's_order": {"agree": 3, "disagree": 0}, "mean_difference": 0.0767, "mean_absolute_difference_as_percent_of_the_mean_size": 0.7, "mean_absolute_difference_in_changes_between_members_as_percent_of_their_mean_size": 2.9}, "r²SCAN-D4 against ωB97M-V": {"on_each_member's_sign": {"agree": 3, "disagree": 0}, "on_each_pair's_order": {"agree": 3, "disagree": 0}, "mean_difference": 0.13, "mean_absolute_difference_as_percent_of_the_mean_size": 1.2, "mean_absolute_difference_in_changes_between_members_as_percent_of_their_mean_size": 11.1}, "B2GP-PLYP-D3(BJ) against ωB97M-V": {"on_each_member's_sign": {"agree": 3, "disagree": 0}, "on_each_pair's_order": {"agree": 3, "disagree": 0}, "mean_difference": -0.0167, "mean_absolute_difference_as_percent_of_the_mean_size": 0.2, "mean_absolute_difference_in_changes_between_members_as_percent_of_their_mean_size": 1.2}, "CCSD(T) against ωB97M-V": {"on_each_member's_sign": {"agree": 3, "disagree": 0}, "on_each_pair's_order": {"agree": 3, "disagree": 0}, "mean_difference": 0.15, "mean_absolute_difference_as_percent_of_the_mean_size": 1.4, "mean_absolute_difference_in_changes_between_members_as_percent_of_their_mean_size": 2.3}}}, {"quantity": "the threshold at 0 K of dissociative attachment, with the electron on what remains, in eV", "methods_and_checks": ["A threshold is the least energy that an electron has to bring for the parts at rest, with no barrier or resonance calculated, and a negative one means that the step gives out energy. Single points in PySCF, in a triple-zeta basis with diffuse functions (quadruple zeta for CCSD(T)), on ωB97X-D3(BJ) structures, with a shared spin–orbit shift and, unless the value is vertical, zero-point energy. A member may never have been made. Each ion has the lowest form that any start reached. Other isomers weren't searched for, and may lie lower. Thresholds of attachment aren't checked against measurements."], "members": [{"member": "e⁻ + SiH3 → SiH2⁻ + H", "ωB97M-V": 1.84, "PBE0-D3(BJ)": 1.79, "r²SCAN-D4": 1.84, "B2GP-PLYP-D3(BJ)": 1.92, "CCSD(T)": 1.86}, {"member": "e⁻ + SiH2(OMe) → SiH(OMe)⁻ + H", "ωB97M-V": 1.9, "PBE0-D3(BJ)": 1.87, "r²SCAN-D4": 1.94, "B2GP-PLYP-D3(BJ)": 2.0, "CCSD(T)": 1.93}], "agreement": {"margin": 0.05, "all methods": {"on_each_member's_sign": {"agree": 2, "disagree": 0}, "on_each_pair's_order": {"agree": 1, "disagree": 0}}, "PBE0-D3(BJ) against ωB97M-V": {"on_each_member's_sign": {"agree": 2, "disagree": 0}, "on_each_pair's_order": {"agree": 1, "disagree": 0}, "mean_difference": -0.04, "mean_absolute_difference_as_percent_of_the_mean_size": 2.1, "mean_absolute_difference_in_changes_between_members_as_percent_of_their_mean_size": 33.3}, "r²SCAN-D4 against ωB97M-V": {"on_each_member's_sign": {"agree": 2, "disagree": 0}, "on_each_pair's_order": {"agree": 1, "disagree": 0}, "mean_difference": 0.02, "mean_absolute_difference_as_percent_of_the_mean_size": 1.1, "mean_absolute_difference_in_changes_between_members_as_percent_of_their_mean_size": 66.7}, "B2GP-PLYP-D3(BJ) against ωB97M-V": {"on_each_member's_sign": {"agree": 2, "disagree": 0}, "on_each_pair's_order": {"agree": 1, "disagree": 0}, "mean_difference": 0.09, "mean_absolute_difference_as_percent_of_the_mean_size": 4.8, "mean_absolute_difference_in_changes_between_members_as_percent_of_their_mean_size": 33.3}, "CCSD(T) against ωB97M-V": {"on_each_member's_sign": {"agree": 2, "disagree": 0}, "on_each_pair's_order": {"agree": 1, "disagree": 0}, "mean_difference": 0.025, "mean_absolute_difference_as_percent_of_the_mean_size": 1.3, "mean_absolute_difference_in_changes_between_members_as_percent_of_their_mean_size": 16.7}}}]}